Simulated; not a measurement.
{"fragment": "SiClF", "formula": "SiClF", "face": "tetragonal WSi₂(112)", "about": "Part of a network of reactions for the thermal atomic layer deposition of WSi2 on itself. The slab was cut from the crystal at rev-vdW-DF2's lattice (a = 3.226, c = 7.858 Å), and is 8.4 Å thick, with its lowest 57% of atoms held and Si outermost. In rev-vdW-DF2 it had the lowest surface energy of 19 endings of 9 low-index faces that aren't polar, each in its smallest cell, at chemical potentials midway between those of the film's equilibria with its two neighbouring solids. In rev-vdW-DF2's tests of this slab with Cl, CO and an adatom, a finer k-mesh than the energies' moved an energy of adsorption by up to 0.005 eV (0.3%), a wider cell (where the site was the same) by 0.04 eV (2.4%), and more held layers by 0.09 eV (5.5%), where the percentages are of those energies' mean size. Its outer atoms shift off their symmetric places, in patterns that lie within 0.02 eV a cell of one another. The film is taken to be this form of the crystal, though it may grow in another, or be amorphous.", "method": "Plane-wave PAW DFT. rev-vdW-DF2 made the structures and vibrations, from starts that learned potentials proposed, and r²SCAN+rVV10, optB88-vdW and RPBE are single points on those structures. optB88-vdW is close kin to rev-vdW-DF2, so their agreement shows little, and RPBE has no dispersion, so it binds large fragments too weakly. A star marks what is adsorbed. Each fragment is alone in its cell on a clean face, where a film that grows is crowded and rough. Energies are electronic, with no zero-point energy unless they say so. The slab is W24Si60, with its lowest 48 atoms held, in a cell of 1.24 nm² by 25 Å, with a dipole correction. Its k-mesh is 2×2 shifted for structures and 3×3 for energies, which are extrapolated from a Gaussian smearing of 0.2 eV. Each energy had a search for lower electronic states. rev-vdW-DF2's also tested for a magnet, and the other methods have spin only where it found one. Free molecules and solids were relaxed in rev-vdW-DF2 too, in cells and meshes of their own, and each method has one cutoff for them and the slab. Atoms count as bonded within 1.22 times the sum of their covalent radii plus 0.1 Å, and hollows of different stacking aren't told apart. Wavenumbers are with the slab held still, so by the reduced mass the stretch of a bond to one of its atoms is too low, by up to about half where that atom is much the lighter.", "search": "The learned potential PET-MAD relaxed 112 starts, which were made by docking it at random sites. It then tried 64 changes to the lowest. Another learned potential relaxed 144 more starts. DFT relaxed 5 of the proposed structures.", "known_errors": ["Against 9 binding energies of H, O and small molecules on Ru, Rh and Ir, derived from measurements, the mean absolute error was 0.33 eV (29% of the mean size) in rev-vdW-DF2, 0.49 (43%) in r²SCAN+rVV10, 0.33 (29%) in optB88-vdW and 0.29 (25%) in RPBE. In rev-vdW-DF2, all of them were too strong. RPBE's error is mostly that of NH₃ and two alkanes, which it binds too weakly or not at all. In rev-vdW-DF2, 7 differences between them of over 0.2 eV (0.61 on average) were 25% off, and 100% had the right sign. So rev-vdW-DF2 missed our pass mark (0.2 eV and 25%, with differences under 50% off and 85% right in sign). Trends between faces are barely tested. No measured case had a halogen, a precursor or a large ligand, or was on Mo or a compound.", "A random 75 early fragments were searched again, about three times as hard and from another seed. In rev-vdW-DF2 that found a state over 0.1 eV lower (3% of a mean formation energy) in 6 of them, by at most 0.8 eV. The larger ones among them had had about 50 to 65 starts on PET-MAD, where later ones have 112."], "first_starts_that_became_something_else_on_PET-MAD": {"SiCl* + F*": 12, "SiF* + Cl*": 10, "Cl* + F* + Si*": 1}, "formation_energy_eV": {"reaction": "HF(g) + SiH4(g) + HCl(g) → SiClF* + 3 H2(g)", "rev-vdW-DF2": -2.66, "r²SCAN+rVV10": -2.85, "optB88-vdW": -2.71, "RPBE": -1.92, "range": "0.93 eV, 37% of their mean size (0.19 eV without RPBE)", "signs": "agree"}, "in_rev-vdW-DF2": {"bonded": "Si to 1 Si and 1 W", "bonds_to_the_slab_Å": {"Si2–Si(s)": [2.28], "Si2–W(s)": [2.52]}, "own_bonds_Å": {"F1–Si2": 1.62, "Si2–Cl3": 2.08}, "bader_charge_e": -0.06, "bader_charges_e": {"F1": -0.86, "Si2": 1.55, "Cl3": -0.74}, "work_function_eV": {"clean": 4.63, "with_it": 4.94}, "d_band_centre_of_the_bonded_atoms_when_clean_eV": -0.31, "largest_move_of_a_slab_atom_Å": 0.3, "wavenumbers_cm-1": "34 74 120 130 188 273 308 514 815", "poses_and_their_eV_above_it_on_the_structures_mesh": [["Si to 1 Si and 1 W", 0.0], ["Si to 1 Si and 1 W", 0.04], ["Si to 1 Si and 1 W", 0.08], ["Si to 2 Si", 0.16]], "structure_Å": "F1 0.00 0.00 2.22; Si2 0.89 -1.01 1.32; Cl3 2.32 -1.71 2.66; W(s) 1.30 -0.65 -1.14; Si(s) -0.26 -2.61 0.16"}, "run_times": ["a search for a fragment's poses with the learned potential PET-MAD (87 atoms): 443 s on 16 vCPUs (AMD EPYC).", "relaxations with a learned potential, and not DFT (87 atoms): 24 s on one shared H100.", "rev-vdW-DF2 relaxation of a slab, 6 runs (84 to 87 atoms): 26 to 113 s each on 16 vCPUs (AMD EPYC).", "rev-vdW-DF2 single point on a slab, with a search for lower electronic states, 3 runs (84 to 87 atoms): 16 to 270 s each on 16 vCPUs (AMD EPYC).", "r²SCAN+rVV10 single point on a slab, with a search for lower electronic states, 2 runs (84 to 87 atoms): 82 to 115 s each on 16 vCPUs (AMD EPYC).", "optB88-vdW single point on a slab, with a search for lower electronic states, 2 runs (84 to 87 atoms): 29 to 48 s each on 16 vCPUs (AMD EPYC).", "RPBE single point on a slab, with a search for lower electronic states, 2 runs (84 to 87 atoms): 19 to 34 s each on 16 vCPUs (AMD EPYC).", "rev-vdW-DF2 force constants of an adsorbate by finite differences in the DFT code (87 atoms): 201 s on 16 vCPUs (AMD EPYC)."]}